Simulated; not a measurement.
{"formula": "Mo2CoNi", "space_group": "Pmmm", "property": "Bader charges", "method": {"name": "r²SCAN, with Bader's analysis of the density", "program": "our DFT code", "known_error": "In our tests on over 100 crystals, our DFT code's and VASP's mean charges of an element differed by 0.01 e in the median, and by about 0.3 e at most, in perchlorates, where our DFT code's match a calculation with all the electrons."}, "notes": ["A Bader charge is not an oxidation state: in a salt it's usually smaller, and in an alloy it also counts how the atoms share the space.", "Our own script averages the atoms' charges, and gives any maximum of the density on a bond between two like atoms of a non-metal or metalloid to those atoms.", "Electrons between the atoms, as in an electride, count as an atom's unless the density has a maximum there.", "The remaining notes are on the crystal's structure and ground state.", "r²SCAN puts the magnetic metals Cr, Fe and Co too low in energy beside many of their compounds, so one that has been made can seem unstable, most of all where that element is among its competing phases.", "r²SCAN can give a metal moments that are too large, or that the real one lacks, and can choose the wrong order."], "structure": {"cell": {"a": 2.646, "b": 3.691, "c": 5.316}, "sites": [["Mo", "2q", 0, 0, 0.2469], ["Co", "1f", 0.5, 0.5, 0], ["Ni", "1h", 0.5, 0.5, 0.5]], "relaxed_in": "r²SCAN", "starting_structure": "a calculated one from the Alexandria database"}, "values": {"mean_charges_e": {"Mo": 0.43, "Co": -0.35, "Ni": -0.5}, "mean_basin_volumes_Å3": {"Mo": 13.9, "Co": 11.9, "Ni": 12.2}}, "ground_state": {"method": "r²SCAN", "program": "our DFT code", "energy_above_hull_meV_per_atom": 99, "magnetic_order": "antiferromagnetic"}, "run_times": {"this_property": ["Our DFT code, r²SCAN single point with Bader charges (8 atoms, 1,008 k-points, spin-polarised): 23 s on 16 vCPUs (Intel Xeon)."]}}